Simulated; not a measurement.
{"formula": "SrAlVO5", "space_group": "C2/c", "property": "electric field gradients and quadrupole couplings", "method": {"name": "r²SCAN", "program": "dft", "known_error": "In our tests on 74 crystals, 83 quadrupole couplings of various elements lay typically 10% from the measured ones, and within 25% four times in five, though small ones can be far off."}, "notes": ["The gradients are for atoms at rest. Vzz is the tensor's principal value of largest size. A coupling is the size of eQVzz/h, for the isotope's tabulated quadrupole moment Q (Stone, IAEA, INDC(NDS)-0833, 2021). A site's number counts its element's sites in the structure's order.", "The remaining notes are on the crystal's structure and ground state.", "In our tests on thirteen oxides of pentavalent V, the gap in r²SCAN was from 13% narrower than the measured one to 30% wider, and more often wider."], "caution": "Some of these results are doubtful; see the notes after them.", "values": {"sites": {"Sr": {"Vzz_1e21_V_per_m2": 9.6, "asymmetry": 0.23, "isotope": "87Sr", "quadrupole_coupling_size_MHz": 70.8, "highest_NQR_line_MHz": 11.8}, "Al": {"Vzz_1e21_V_per_m2": -6.53, "asymmetry": 0.28, "Vzz_axis": "towards a neighbouring O", "isotope": "27Al", "quadrupole_coupling_size_MHz": 23.1, "highest_NQR_line_MHz": 6.83}, "V": {"Vzz_1e21_V_per_m2": 2.12, "asymmetry": 0.84, "isotope": "51V", "quadrupole_coupling_size_MHz": 2.67, "highest_NQR_line_MHz": 0.529}, "O1": {"Vzz_1e21_V_per_m2": 5.28, "asymmetry": 0.21, "isotope": "17O", "quadrupole_coupling_size_MHz": 3.27, "highest_NQR_line_MHz": 0.971}, "O2": {"Vzz_1e21_V_per_m2": 3.15, "asymmetry": 0.39, "isotope": "17O", "quadrupole_coupling_size_MHz": 1.95, "highest_NQR_line_MHz": 0.569}, "O3": {"Vzz_1e21_V_per_m2": 2.56, "asymmetry": 0.32, "isotope": "17O", "quadrupole_coupling_size_MHz": 1.59, "highest_NQR_line_MHz": 0.467}}}, "structure": {"cell": {"a": 6.778, "b": 9.062, "c": 6.844, "beta": 111.2}, "sites": [["Sr", "4e", 0, 0.325, 0.25], ["Al", "4a", 0, 0, 0], ["V", "4e", 0, 0.6863, 0.25], ["O", "4e", 0, 0.0568, 0.25], ["O", "8f", 0.1007, 0.2011, 0.6068], ["O", "8f", 0.1877, 0.4262, 0.9165]], "relaxed_in": "r²SCAN", "starting_structure": "a calculated one from the Alexandria database"}, "ground_state": {"method": "r²SCAN", "program": "dft", "energy_above_hull_meV_per_atom": 72, "magnetic_order": "none"}, "notes_on_the_results": {"notes": ["By Löwdin's projections, Al's p orbital along the axis of Vzz holds 0.45 electrons, and the two across it 0.41 each on average. These counts move charge from anions to cations, so they compare only between sites with like neighbours, and to about 0.03 electron. In our tests an imbalance of under 0.2 electron followed the gradient poorly.", "Where the asymmetry is near 1, Vzz's sign and axis say little."]}, "run_times": {"this_property": ["r²SCAN single point with electric field gradients (16 atoms, 192 k-points): 7 s on 16 vCPUs (AMD EPYC).", "r²SCAN single point (16 atoms, 192 k-points): 8 s on 16 vCPUs (AMD EPYC).", "Together these used 4.0 vCPU-minutes."]}}